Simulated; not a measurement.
{"series": "Quadrupole couplings: single H atoms in oxygen vacancies in amorphous In–Ga–Zn oxide (In:Ga:Zn = 1:2:1)", "what_changes": "the site", "about": "These values are gathered from the members' own records, and the series may have further members that aren't given here. A pair of members is compared in the methods that have both. The methods disagree on it if two put it in opposite orders, each by more than any stated margin, and it's otherwise too close to tell if one is within that margin. Signs are counted likewise. A percentage is null where the mean size is within the margin. Agreement between methods doesn't show that they're right.", "quantities": [{"quantity": "the size of ⁷¹Ga's C_Q at the nearest metal to an H on metal at charge +1, in MHz", "methods_and_checks": ["Plane-wave PAW DFT in VASP 6.6.1, with the potentials In_d, Ga_d_GW, Zn, O and H, at 450 eV, in a periodic amorphous cell of about 72 metal atoms, made self-consistent at the one k-point (¼, ¼, ¼). Each run begins with a rough one in PBEsol, which in a charged cell gives a BRMIX warning, as it starts from neutral atoms. Every run is a single point at a structure that r²SCAN relaxed in our DFT code, in a cell that a learned potential had quenched. A defect's structure is a minimum from a search about one site. It needn't be the lowest there, nor its charge the stable one. The cell has one defect for about 100 O, and a uniform background cancels any charge. Its O are matched to the perfect film's by the least movement, which also names any vacant site, and a distance from the defect is from the nearest of that site and its H. r²SCAN and LAK are meta-GGAs, and HSE06 is a screened hybrid. A quadrupole coupling, as NMR sees it, is C_Q = eQV_zz/h, where V_zz is the largest principal value in size of the electric field gradient at the nucleus, with the atoms at rest and no spin. η is that tensor's asymmetry, from 0 to 1, and near 1 the sign of C_Q means little. Q is 2.85783 for ²H, −25.58 for ¹⁷O, 772 for ¹¹⁵In, 107 for ⁷¹Ga and 122 for ⁶⁷Zn, in mb (Pyykkö, Mol. Phys. 116, 1328, 2018), the last good to 8%. The cores are frozen, so their polarisation is left out. The atoms described are any H, any hydroxyl's O, the nearest metal to any H on metal and, where electrons are trapped, the nearby metal or pair of metals whose spheres gain most s electrons in r²SCAN. Beside an H, those must also match the metals that hold the electrons in our DFT code. If that leaves no O or no metal, the most changed one is added, which is that within 4 Å whose 1s level the defect moves most, up or down. In, Ga and Zn count as bonded to O within 2.65, 2.35 and 2.5 Å, and to H within 2.45, 2.2 and 2.25, and H to O within 1.3. Against PySCF's r²SCAN with all electrons in 11 small molecules, the gradients at In, Ga and Zn were on average 10 to 12% too small with the usual potentials, and 2 to 4% with semicore ones, which free the next s and p shells. With either they were about 4% too small at O, and 3% too large at H. In four cells of amorphous InGaZnO₄, semicore potentials raised In's by 10%, Ga's by 9% and Zn's by 4%. No value here is corrected for that. In five defects' cells with the usual potentials, a cutoff of 600 eV or four k-points moved an element's in r²SCAN by under 1% on average. No larger cell was tried, and no second code has repeated a film. Against seven measured couplings of Zn, Ga and O in crystalline oxides and hydroxides, r²SCAN's median miss was 20%, which misses our bar of 15%, LAK's 20% and HSE06's 18%. r²SCAN's were 20 to 26% too small at three Ga, 43% at the one Zn, and up to 17% too large at three O. With semicore potentials, which we tried afterwards, its median miss was 18%. We found none at In or H, or in a film."], "members": [{"member": "cell 1, site 132, Ga 20 (3 O and 1 H)", "r²SCAN": 24.4, "LAK": 24.5, "HSE06": 25.9}, {"member": "cell 1, site 136, Ga 45 (4 O and 1 H)", "r²SCAN": 14.7, "LAK": 14.8, "HSE06": 15.1}, {"member": "cell 1, site 142, Ga 33 (3 O and 1 H)", "note": "Its form leaves a lasting rearrangement of the film.", "r²SCAN": 28.7, "LAK": 28.8, "HSE06": 29.9}, {"member": "cell 2, site 80, Ga 39 (3 O and 1 H)", "note": "Its form leaves a lasting rearrangement of the film.", "r²SCAN": 17.3, "LAK": 17.4, "HSE06": 18.4}, {"member": "cell 2, site 98, Ga 20 (3 O and 1 H)", "r²SCAN": 13.3, "LAK": 13.2, "HSE06": 14.2}, {"member": "cell 3, site 106, Ga 22 (3 O and 1 H)", "r²SCAN": 16.5, "LAK": 16.6, "HSE06": 16.7}, {"member": "cell 3, site 118, Ga 49 (3 O and 1 H)", "note": "Its form leaves a lasting rearrangement of the film.", "r²SCAN": 3.8, "LAK": 3.7, "HSE06": 4.0}, {"member": "cell 4, site 139, Ga 29 (3 O and 1 H)", "r²SCAN": 29.9, "LAK": 29.7, "HSE06": 30.6}, {"member": "cell 5, site 151, Ga 44 (3 O and 1 H)", "r²SCAN": 19.9, "LAK": 20.0, "HSE06": 20.4}, {"member": "cell 5, site 163, Ga 42 (3 O and 1 H)", "r²SCAN": 18.0, "LAK": 17.6, "HSE06": 18.3}, {"member": "cell 6, site 119, Ga 25 (3 O and 1 H)", "r²SCAN": 28.4, "LAK": 28.1, "HSE06": 28.9}, {"member": "cell 6, site 138, Ga 26 (3 O and 1 H)", "r²SCAN": 32.7, "LAK": 32.4, "HSE06": 33.5}, {"member": "cell 6, site 161, Ga 32 (4 O and 1 H)", "r²SCAN": 10.0, "LAK": 10.1, "HSE06": 10.5}, {"member": "cell 7, site 159, Ga 45 (3 O and 1 H)", "r²SCAN": 28.7, "LAK": 28.9, "HSE06": 29.5}, {"member": "cell 7, site 89, Ga 28 (3 O and 1 H)", "r²SCAN": 15.8, "LAK": 15.8, "HSE06": 16.1}, {"member": "cell 7, site 97, Ga 26 (4 O and 1 H)", "r²SCAN": 30.0, "LAK": 30.3, "HSE06": 31.0}, {"member": "cell 8, site 113, Ga 30 (3 O and 1 H)", "note": "Its form leaves a lasting rearrangement of the film.", "r²SCAN": 13.8, "LAK": 13.6, "HSE06": 14.2}, {"member": "cell 8, site 122, Ga 29 (3 O and 1 H)", "r²SCAN": 29.0, "LAK": 28.7, "HSE06": 29.8}], "agreement": {"margin": 0.2, "all methods": {"on_each_member's_sign": {"agree": 18, "disagree": 0}, "on_each_pair's_order": {"agree": 147, "disagree": 0, "too_close_to_tell": 6}}, "LAK against r²SCAN": {"on_each_member's_sign": {"agree": 18, "disagree": 0}, "on_each_pair's_order": {"agree": 148, "disagree": 0, "too_close_to_tell": 5}, "mean_difference": -0.0389, "mean_absolute_difference_as_percent_of_the_mean_size": 0.8, "mean_absolute_difference_in_changes_between_members_as_percent_of_their_mean_size": 2.4}, "HSE06 against r²SCAN": {"on_each_member's_sign": {"agree": 18, "disagree": 0}, "on_each_pair's_order": {"agree": 148, "disagree": 0, "too_close_to_tell": 5}, "mean_difference": 0.672, "mean_absolute_difference_as_percent_of_the_mean_size": 3.2, "mean_absolute_difference_in_changes_between_members_as_percent_of_their_mean_size": 4.4}}}, {"quantity": "the size of ⁷¹Ga's C_Q at a metal with a share of the trapped electrons at charge −1 (with two electrons trapped on metals), in MHz", "methods_and_checks": ["Plane-wave PAW DFT in VASP 6.6.1, with the potentials In_d, Ga_d_GW, Zn, O and H, at 450 eV, in a periodic amorphous cell of about 72 metal atoms, made self-consistent at the one k-point (¼, ¼, ¼). Each run begins with a rough one in PBEsol, which in a charged cell gives a BRMIX warning, as it starts from neutral atoms. Every run is a single point at a structure that r²SCAN relaxed in our DFT code, in a cell that a learned potential had quenched. A defect's structure is a minimum from a search about one site. It needn't be the lowest there, nor its charge the stable one. The cell has one defect for about 100 O, and a uniform background cancels any charge. Its O are matched to the perfect film's by the least movement, which also names any vacant site, and a distance from the defect is from the nearest of that site and its H. r²SCAN and LAK are meta-GGAs, and HSE06 is a screened hybrid. A quadrupole coupling, as NMR sees it, is C_Q = eQV_zz/h, where V_zz is the largest principal value in size of the electric field gradient at the nucleus, with the atoms at rest and no spin. η is that tensor's asymmetry, from 0 to 1, and near 1 the sign of C_Q means little. Q is 2.85783 for ²H, −25.58 for ¹⁷O, 772 for ¹¹⁵In, 107 for ⁷¹Ga and 122 for ⁶⁷Zn, in mb (Pyykkö, Mol. Phys. 116, 1328, 2018), the last good to 8%. The cores are frozen, so their polarisation is left out. The atoms described are any H, any hydroxyl's O, the nearest metal to any H on metal and, where electrons are trapped, the nearby metal or pair of metals whose spheres gain most s electrons in r²SCAN. Beside an H, those must also match the metals that hold the electrons in our DFT code. If that leaves no O or no metal, the most changed one is added, which is that within 4 Å whose 1s level the defect moves most, up or down. In, Ga and Zn count as bonded to O within 2.65, 2.35 and 2.5 Å, and to H within 2.45, 2.2 and 2.25, and H to O within 1.3. Against PySCF's r²SCAN with all electrons in 11 small molecules, the gradients at In, Ga and Zn were on average 10 to 12% too small with the usual potentials, and 2 to 4% with semicore ones, which free the next s and p shells. With either they were about 4% too small at O, and 3% too large at H. In four cells of amorphous InGaZnO₄, semicore potentials raised In's by 10%, Ga's by 9% and Zn's by 4%. No value here is corrected for that. In five defects' cells with the usual potentials, a cutoff of 600 eV or four k-points moved an element's in r²SCAN by under 1% on average. No larger cell was tried, and no second code has repeated a film. Against seven measured couplings of Zn, Ga and O in crystalline oxides and hydroxides, r²SCAN's median miss was 20%, which misses our bar of 15%, LAK's 20% and HSE06's 18%. r²SCAN's were 20 to 26% too small at three Ga, 43% at the one Zn, and up to 17% too large at three O. With semicore potentials, which we tried afterwards, its median miss was 18%. We found none at In or H, or in a film."], "members": [{"member": "cell 1, site 132, Ga 20 (3 O)", "note": "Its form is of a sort that in HSE06 is almost never as stable as charge +1, except in Ga-rich films with no In.", "r²SCAN": 23.5, "LAK": 24.8, "HSE06": 24.4}, {"member": "cell 1, site 136, Ga 41 (3 O)", "note": "Its form is of a sort that in HSE06 is almost never as stable as charge +1, except in Ga-rich films with no In.", "r²SCAN": 29.8, "LAK": 31.2, "HSE06": 31.1}, {"member": "cell 2, site 126, Ga 38 (3 O)", "note": "Its form lies over another that a wider search found at its site. Its form is of a sort that in HSE06 is almost never as stable as charge +1, except in Ga-rich films with no In.", "r²SCAN": 18.1, "LAK": 19.0, "HSE06": 18.9}, {"member": "cell 2, site 80, Ga 39 (3 O)", "note": "Its form lies over another that a wider search found at its site. Its form is of a sort that in HSE06 is almost never as stable as charge +1, except in Ga-rich films with no In.", "r²SCAN": 9.2, "LAK": 9.7, "HSE06": 9.2}, {"member": "cell 2, site 98, Ga 40 (3 O)", "note": "Its form is shallow in r²SCAN, and may ionise in a larger cell. Its form is of a sort that in HSE06 is almost never as stable as charge +1, except in Ga-rich films with no In.", "r²SCAN": 14.5, "LAK": 15.7, "HSE06": 15.6}, {"member": "cell 3, site 106, Ga 36 (3 O)", "note": "Its form lies over another that a wider search found at its site. Its form is of a sort that in HSE06 is almost never as stable as charge +1, except in Ga-rich films with no In. Its form relaxes to another structure in HSE06.", "r²SCAN": 18.1, "LAK": 20.0, "HSE06": 18.8}, {"member": "cell 3, site 106, from a later search, Ga 22 (3 O)", "note": "Its form lies over another that a wider search found at its site. Its form is of a sort that in HSE06 is almost never as stable as charge +1, except in Ga-rich films with no In.", "r²SCAN": 22.7, "LAK": 24.6, "HSE06": 23.1}, {"member": "cell 3, site 118, Ga 49 (3 O)", "note": "Its form leaves a lasting rearrangement of the film. Its form is of a sort that in HSE06 is almost never as stable as charge +1, except in Ga-rich films with no In.", "r²SCAN": 27.2, "LAK": 28.2, "HSE06": 27.8}, {"member": "cell 3, site 150, Ga 50 (3 O)", "note": "Its form is shallow in r²SCAN, and may ionise in a larger cell. Its form is of a sort that in HSE06 is almost never as stable as charge +1, except in Ga-rich films with no In.", "r²SCAN": 32.0, "LAK": 33.3, "HSE06": 33.5}, {"member": "cell 5, site 151, Ga 51 (3 O)", "note": "Its form leaves a lasting rearrangement of the film. Its form is of a sort that in HSE06 is almost never as stable as charge +1, except in Ga-rich films with no In.", "r²SCAN": 11.7, "LAK": 12.5, "HSE06": 12.1}, {"member": "cell 5, site 163, from a later search, Ga 42 (3 O)", "note": "Its form lies over another that a wider search found at its site. Its form is of a sort that in HSE06 is almost never as stable as charge +1, except in Ga-rich films with no In.", "r²SCAN": 33.2, "LAK": 34.4, "HSE06": 34.5}, {"member": "cell 6, site 119, Ga 39 (3 O)", "note": "Its form is of a sort that in HSE06 is almost never as stable as charge +1, except in Ga-rich films with no In.", "r²SCAN": 26.1, "LAK": 26.9, "HSE06": 27.1}, {"member": "cell 6, site 161, from a later search, Ga 32 (3 O)", "note": "Its form is shallow in r²SCAN, and may ionise in a larger cell. Its form is of a sort that in HSE06 is almost never as stable as charge +1, except in Ga-rich films with no In.", "r²SCAN": 29.4, "LAK": 30.6, "HSE06": 30.8}, {"member": "cell 7, site 159, Ga 21 (4 O)", "note": "Its form lies over another that a wider search found at its site. Its form is of a sort that in HSE06 is almost never as stable as charge +1, except in Ga-rich films with no In.", "r²SCAN": 6.5, "LAK": 6.9, "HSE06": 6.7}, {"member": "cell 7, site 159, from a later search, Ga 30 (3 O)", "note": "Its form is shallow in r²SCAN, and may ionise in a larger cell. Its form is of a sort that in HSE06 is almost never as stable as charge +1, except in Ga-rich films with no In.", "r²SCAN": 25.9, "LAK": 27.6, "HSE06": 27.2}, {"member": "cell 7, site 159, from a later search, Ga 45 (3 O and 1 H)", "note": "Its form is shallow in r²SCAN, and may ionise in a larger cell. Its form is of a sort that in HSE06 is almost never as stable as charge +1, except in Ga-rich films with no In.", "r²SCAN": 14.3, "LAK": 15.4, "HSE06": 14.8}, {"member": "cell 7, site 89, Ga 28 (3 O)", "note": "Its form is of a sort that in HSE06 is almost never as stable as charge +1, except in Ga-rich films with no In.", "r²SCAN": 26.5, "LAK": 27.9, "HSE06": 27.4}, {"member": "cell 7, site 97, Ga 53 (3 O)", "note": "Its form lies over another that a wider search found at its site. Its form is of a sort that in HSE06 is almost never as stable as charge +1, except in Ga-rich films with no In.", "r²SCAN": 20.7, "LAK": 21.7, "HSE06": 21.2}, {"member": "cell 8, site 113, Ga 44 (3 O)", "note": "Its form is of a sort that in HSE06 is almost never as stable as charge +1, except in Ga-rich films with no In.", "r²SCAN": 13.6, "LAK": 15.1, "HSE06": 14.2}, {"member": "cell 8, site 122, Ga 26 (3 O)", "note": "Its form leaves a lasting rearrangement of the film. Its form lies over another that a wider search found at its site. Its form is of a sort that in HSE06 is almost never as stable as charge +1, except in Ga-rich films with no In.", "r²SCAN": 14.7, "LAK": 15.5, "HSE06": 15.5}, {"member": "cell 8, site 122, Ga 29 (3 O and 1 H)", "note": "Its form leaves a lasting rearrangement of the film. Its form lies over another that a wider search found at its site. Its form is of a sort that in HSE06 is almost never as stable as charge +1, except in Ga-rich films with no In.", "r²SCAN": 32.8, "LAK": 34.1, "HSE06": 34.6}], "agreement": {"margin": 0.2, "all methods": {"on_each_member's_sign": {"agree": 21, "disagree": 0}, "on_each_pair's_order": {"agree": 202, "disagree": 0, "too_close_to_tell": 8}}, "LAK against r²SCAN": {"on_each_member's_sign": {"agree": 21, "disagree": 0}, "on_each_pair's_order": {"agree": 204, "disagree": 0, "too_close_to_tell": 6}, "mean_difference": 1.17, "mean_absolute_difference_as_percent_of_the_mean_size": 5.5, "mean_absolute_difference_in_changes_between_members_as_percent_of_their_mean_size": 4.8}, "HSE06 against r²SCAN": {"on_each_member's_sign": {"agree": 21, "disagree": 0}, "on_each_pair's_order": {"agree": 204, "disagree": 0, "too_close_to_tell": 6}, "mean_difference": 0.857, "mean_absolute_difference_as_percent_of_the_mean_size": 4.0, "mean_absolute_difference_in_changes_between_members_as_percent_of_their_mean_size": 5.7}}}, {"quantity": "the size of ⁷¹Ga's C_Q at the nearest metal to an H on metal at charge −1 (with two electrons trapped on metals), in MHz", "methods_and_checks": ["Plane-wave PAW DFT in VASP 6.6.1, with the potentials In_d, Ga_d_GW, Zn, O and H, at 450 eV, in a periodic amorphous cell of about 72 metal atoms, made self-consistent at the one k-point (¼, ¼, ¼). Each run begins with a rough one in PBEsol, which in a charged cell gives a BRMIX warning, as it starts from neutral atoms. Every run is a single point at a structure that r²SCAN relaxed in our DFT code, in a cell that a learned potential had quenched. A defect's structure is a minimum from a search about one site. It needn't be the lowest there, nor its charge the stable one. The cell has one defect for about 100 O, and a uniform background cancels any charge. Its O are matched to the perfect film's by the least movement, which also names any vacant site, and a distance from the defect is from the nearest of that site and its H. r²SCAN and LAK are meta-GGAs, and HSE06 is a screened hybrid. A quadrupole coupling, as NMR sees it, is C_Q = eQV_zz/h, where V_zz is the largest principal value in size of the electric field gradient at the nucleus, with the atoms at rest and no spin. η is that tensor's asymmetry, from 0 to 1, and near 1 the sign of C_Q means little. Q is 2.85783 for ²H, −25.58 for ¹⁷O, 772 for ¹¹⁵In, 107 for ⁷¹Ga and 122 for ⁶⁷Zn, in mb (Pyykkö, Mol. Phys. 116, 1328, 2018), the last good to 8%. The cores are frozen, so their polarisation is left out. The atoms described are any H, any hydroxyl's O, the nearest metal to any H on metal and, where electrons are trapped, the nearby metal or pair of metals whose spheres gain most s electrons in r²SCAN. Beside an H, those must also match the metals that hold the electrons in our DFT code. If that leaves no O or no metal, the most changed one is added, which is that within 4 Å whose 1s level the defect moves most, up or down. In, Ga and Zn count as bonded to O within 2.65, 2.35 and 2.5 Å, and to H within 2.45, 2.2 and 2.25, and H to O within 1.3. Against PySCF's r²SCAN with all electrons in 11 small molecules, the gradients at In, Ga and Zn were on average 10 to 12% too small with the usual potentials, and 2 to 4% with semicore ones, which free the next s and p shells. With either they were about 4% too small at O, and 3% too large at H. In four cells of amorphous InGaZnO₄, semicore potentials raised In's by 10%, Ga's by 9% and Zn's by 4%. No value here is corrected for that. In five defects' cells with the usual potentials, a cutoff of 600 eV or four k-points moved an element's in r²SCAN by under 1% on average. No larger cell was tried, and no second code has repeated a film. Against seven measured couplings of Zn, Ga and O in crystalline oxides and hydroxides, r²SCAN's median miss was 20%, which misses our bar of 15%, LAK's 20% and HSE06's 18%. r²SCAN's were 20 to 26% too small at three Ga, 43% at the one Zn, and up to 17% too large at three O. With semicore potentials, which we tried afterwards, its median miss was 18%. We found none at In or H, or in a film."], "members": [{"member": "cell 1, site 132, Ga 25 (3 O and 1 H)", "note": "Its form is of a sort that in HSE06 is almost never as stable as charge +1, except in Ga-rich films with no In.", "r²SCAN": 28.9, "LAK": 28.8, "HSE06": 29.5}, {"member": "cell 1, site 136, Ga 48 (3 O and 1 H)", "note": "Its form is of a sort that in HSE06 is almost never as stable as charge +1, except in Ga-rich films with no In.", "r²SCAN": 9.6, "LAK": 9.7, "HSE06": 9.8}, {"member": "cell 1, site 142, Ga 33 (3 O and 1 H)", "note": "Its form leaves a lasting rearrangement of the film. Its form lies over another that a wider search found at its site. Its form is of a sort that in HSE06 is almost never as stable as charge +1, except in Ga-rich films with no In.", "r²SCAN": 23.1, "LAK": 22.8, "HSE06": 23.5}, {"member": "cell 2, site 80, Ga 42 (4 O and 1 H)", "note": "Its form lies over another that a wider search found at its site. Its form is of a sort that in HSE06 is almost never as stable as charge +1, except in Ga-rich films with no In.", "r²SCAN": 25.3, "LAK": 25.6, "HSE06": 26.1}, {"member": "cell 2, site 98, Ga 20 (3 O and 1 H)", "note": "Its form is shallow in r²SCAN, and may ionise in a larger cell. Its form is of a sort that in HSE06 is almost never as stable as charge +1, except in Ga-rich films with no In.", "r²SCAN": 15.6, "LAK": 15.5, "HSE06": 16.1}, {"member": "cell 3, site 106, Ga 25 (4 O and 1 H)", "note": "Its form lies over another that a wider search found at its site. Its form is of a sort that in HSE06 is almost never as stable as charge +1, except in Ga-rich films with no In. Its form relaxes to another structure in HSE06.", "r²SCAN": 19.3, "HSE06": 19.8}, {"member": "cell 4, site 139, Ga 29 (3 O and 1 H)", "note": "Its form is of a sort that in HSE06 is almost never as stable as charge +1, except in Ga-rich films with no In.", "r²SCAN": 34.2, "LAK": 34.2, "HSE06": 35.1}, {"member": "cell 4, site 81, Ga 26 (3 O and 1 H)", "note": "Its form is shallow in r²SCAN, and may ionise in a larger cell. Its form leaves a lasting rearrangement of the film. Its form is of a sort that in HSE06 is almost never as stable as charge +1, except in Ga-rich films with no In.", "r²SCAN": 23.7, "LAK": 23.7, "HSE06": 24.3}, {"member": "cell 5, site 151, Ga 44 (3 O and 1 H)", "note": "Its form leaves a lasting rearrangement of the film. Its form is of a sort that in HSE06 is almost never as stable as charge +1, except in Ga-rich films with no In.", "r²SCAN": 22.1, "LAK": 22.2, "HSE06": 22.6}, {"member": "cell 5, site 163, Ga 42 (3 O and 1 H)", "note": "Its form is shallow in r²SCAN, and may ionise in a larger cell. Its form lies over another that a wider search found at its site. Its form is of a sort that in HSE06 is almost never as stable as charge +1, except in Ga-rich films with no In.", "r²SCAN": 24.0, "LAK": 23.9, "HSE06": 24.7}, {"member": "cell 6, site 119, Ga 25 (4 O and 1 H)", "note": "Its form is of a sort that in HSE06 is almost never as stable as charge +1, except in Ga-rich films with no In.", "r²SCAN": 17.5, "LAK": 17.3, "HSE06": 17.8}, {"member": "cell 6, site 138, Ga 51 (3 O and 1 H)", "note": "Its form is shallow in r²SCAN, and may ionise in a larger cell. Its form leaves a lasting rearrangement of the film. Its form is of a sort that in HSE06 is almost never as stable as charge +1, except in Ga-rich films with no In.", "r²SCAN": 10.5, "LAK": 10.6, "HSE06": 11.2}, {"member": "cell 6, site 161, Ga 32 (4 O and 1 H)", "note": "Its form is shallow in r²SCAN, and may ionise in a larger cell. Its form leaves a lasting rearrangement of the film. Its form lies over another that a wider search found at its site. Its form is of a sort that in HSE06 is almost never as stable as charge +1, except in Ga-rich films with no In.", "r²SCAN": 11.9, "LAK": 12.0, "HSE06": 12.2}, {"member": "cell 7, site 159, Ga 45 (4 O and 1 H)", "note": "Its form lies over another that a wider search found at its site. Its form is of a sort that in HSE06 is almost never as stable as charge +1, except in Ga-rich films with no In.", "LAK": 19.8, "HSE06": 20.0}, {"member": "cell 8, site 122, Ga 34 (4 O and 1 H)", "note": "Its form leaves a lasting rearrangement of the film. Its form lies over another that a wider search found at its site. Its form is of a sort that in HSE06 is almost never as stable as charge +1, except in Ga-rich films with no In.", "r²SCAN": 7.9, "LAK": 7.9, "HSE06": 8.1}]}, {"quantity": "the size of ²H's C_Q at an H on metal at charge −1 (with two electrons trapped on metals), in MHz", "methods_and_checks": ["Plane-wave PAW DFT in VASP 6.6.1, with the potentials In_d, Ga_d_GW, Zn, O and H, at 450 eV, in a periodic amorphous cell of about 72 metal atoms, made self-consistent at the one k-point (¼, ¼, ¼). Each run begins with a rough one in PBEsol, which in a charged cell gives a BRMIX warning, as it starts from neutral atoms. Every run is a single point at a structure that r²SCAN relaxed in our DFT code, in a cell that a learned potential had quenched. A defect's structure is a minimum from a search about one site. It needn't be the lowest there, nor its charge the stable one. The cell has one defect for about 100 O, and a uniform background cancels any charge. Its O are matched to the perfect film's by the least movement, which also names any vacant site, and a distance from the defect is from the nearest of that site and its H. r²SCAN and LAK are meta-GGAs, and HSE06 is a screened hybrid. A quadrupole coupling, as NMR sees it, is C_Q = eQV_zz/h, where V_zz is the largest principal value in size of the electric field gradient at the nucleus, with the atoms at rest and no spin. η is that tensor's asymmetry, from 0 to 1, and near 1 the sign of C_Q means little. Q is 2.85783 for ²H, −25.58 for ¹⁷O, 772 for ¹¹⁵In, 107 for ⁷¹Ga and 122 for ⁶⁷Zn, in mb (Pyykkö, Mol. Phys. 116, 1328, 2018), the last good to 8%. The cores are frozen, so their polarisation is left out. The atoms described are any H, any hydroxyl's O, the nearest metal to any H on metal and, where electrons are trapped, the nearby metal or pair of metals whose spheres gain most s electrons in r²SCAN. Beside an H, those must also match the metals that hold the electrons in our DFT code. If that leaves no O or no metal, the most changed one is added, which is that within 4 Å whose 1s level the defect moves most, up or down. In, Ga and Zn count as bonded to O within 2.65, 2.35 and 2.5 Å, and to H within 2.45, 2.2 and 2.25, and H to O within 1.3. Against PySCF's r²SCAN with all electrons in 11 small molecules, the gradients at In, Ga and Zn were on average 10 to 12% too small with the usual potentials, and 2 to 4% with semicore ones, which free the next s and p shells. With either they were about 4% too small at O, and 3% too large at H. In four cells of amorphous InGaZnO₄, semicore potentials raised In's by 10%, Ga's by 9% and Zn's by 4%. No value here is corrected for that. In five defects' cells with the usual potentials, a cutoff of 600 eV or four k-points moved an element's in r²SCAN by under 1% on average. No larger cell was tried, and no second code has repeated a film. Against seven measured couplings of Zn, Ga and O in crystalline oxides and hydroxides, r²SCAN's median miss was 20%, which misses our bar of 15%, LAK's 20% and HSE06's 18%. r²SCAN's were 20 to 26% too small at three Ga, 43% at the one Zn, and up to 17% too large at three O. With semicore potentials, which we tried afterwards, its median miss was 18%. We found none at In or H, or in a film."], "members": [{"note": "Its form is of a sort that in HSE06 is almost never as stable as charge +1, except in Ga-rich films with no In.", "r²SCAN": 0.082, "LAK": 0.085, "HSE06": 0.082}, {"note": "Its form is of a sort that in HSE06 is almost never as stable as charge +1, except in Ga-rich films with no In.", "r²SCAN": 0.071, "LAK": 0.074, "HSE06": 0.072}, {"note": "Its form leaves a lasting rearrangement of the film. Its form lies over another that a wider search found at its site. Its form is of a sort that in HSE06 is almost never as stable as charge +1, except in Ga-rich films with no In.", "r²SCAN": 0.068, "LAK": 0.071, "HSE06": 0.069}, {"note": "Its form lies over another that a wider search found at its site. Its form is of a sort that in HSE06 is almost never as stable as charge +1, except in Ga-rich films with no In.", "r²SCAN": 0.029, "LAK": 0.03, "HSE06": 0.03}, {"note": "Its form lies over another that a wider search found at its site. Its form is of a sort that in HSE06 is almost never as stable as charge +1, except in Ga-rich films with no In.", "r²SCAN": 0.076, "LAK": 0.079, "HSE06": 0.078}, {"note": "Its form is shallow in r²SCAN, and may ionise in a larger cell. Its form is of a sort that in HSE06 is almost never as stable as charge +1, except in Ga-rich films with no In.", "r²SCAN": 0.072, "LAK": 0.075, "HSE06": 0.072}, {"note": "Its form lies over another that a wider search found at its site. Its form is of a sort that in HSE06 is almost never as stable as charge +1, except in Ga-rich films with no In. Its form relaxes to another structure in HSE06.", "r²SCAN": 0.089, "LAK": 0.092, "HSE06": 0.092}, {"note": "Its form lies over another that a wider search found at its site. Its form is of a sort that in HSE06 is almost never as stable as charge +1, except in Ga-rich films with no In.", "r²SCAN": 0.066, "LAK": 0.068, "HSE06": 0.07}, {"note": "Its form leaves a lasting rearrangement of the film. Its form is of a sort that in HSE06 is almost never as stable as charge +1, except in Ga-rich films with no In.", "r²SCAN": 0.088, "LAK": 0.09, "HSE06": 0.091}, {"note": "Its form is shallow in r²SCAN, and may ionise in a larger cell. Its form is of a sort that in HSE06 is almost never as stable as charge +1, except in Ga-rich films with no In.", "r²SCAN": 0.051, "LAK": 0.052, "HSE06": 0.053}, {"note": "Its form is of a sort that in HSE06 is almost never as stable as charge +1, except in Ga-rich films with no In.", "r²SCAN": 0.08, "LAK": 0.083, "HSE06": 0.08}, {"note": "Its form is shallow in r²SCAN, and may ionise in a larger cell. Its form leaves a lasting rearrangement of the film. Its form is of a sort that in HSE06 is almost never as stable as charge +1, except in Ga-rich films with no In.", "r²SCAN": 0.082, "LAK": 0.085, "HSE06": 0.083}, {"note": "Its form lies over another that a wider search found at its site. Its form is of a sort that in HSE06 is almost never as stable as charge +1, except in Ga-rich films with no In.", "r²SCAN": 0.053, "LAK": 0.054, "HSE06": 0.055}, {"note": "Its form leaves a lasting rearrangement of the film. Its form is of a sort that in HSE06 is almost never as stable as charge +1, except in Ga-rich films with no In.", "r²SCAN": 0.087, "LAK": 0.09, "HSE06": 0.089}, {"note": "Its form is shallow in r²SCAN, and may ionise in a larger cell. Its form lies over another that a wider search found at its site. Its form is of a sort that in HSE06 is almost never as stable as charge +1, except in Ga-rich films with no In.", "LAK": 0.049, "HSE06": 0.049}, {"note": "Its form is shallow in r²SCAN, and may ionise in a larger cell. Its form lies over another that a wider search found at its site. Its form is of a sort that in HSE06 is almost never as stable as charge +1, except in Ga-rich films with no In.", "r²SCAN": 0.076, "LAK": 0.079, "HSE06": 0.078}, {"note": "Its form lies over another that a wider search found at its site. Its form is of a sort that in HSE06 is almost never as stable as charge +1, except in Ga-rich films with no In.", "r²SCAN": 0.047, "LAK": 0.049, "HSE06": 0.049}, {"note": "Its form is of a sort that in HSE06 is almost never as stable as charge +1, except in Ga-rich films with no In.", "r²SCAN": 0.078, "LAK": 0.082, "HSE06": 0.079}, {"note": "Its form is shallow in r²SCAN, and may ionise in a larger cell. Its form leaves a lasting rearrangement of the film. Its form is of a sort that in HSE06 is almost never as stable as charge +1, except in Ga-rich films with no In.", "r²SCAN": 0.076, "LAK": 0.079, "HSE06": 0.078}, {"note": "Its form is shallow in r²SCAN, and may ionise in a larger cell. Its form leaves a lasting rearrangement of the film. Its form lies over another that a wider search found at its site. Its form is of a sort that in HSE06 is almost never as stable as charge +1, except in Ga-rich films with no In.", "r²SCAN": 0.073, "LAK": 0.076, "HSE06": 0.074}, {"note": "Its form is shallow in r²SCAN, and may ionise in a larger cell. Its form is of a sort that in HSE06 is almost never as stable as charge +1, except in Ga-rich films with no In.", "r²SCAN": 0.061, "LAK": 0.064, "HSE06": 0.063}, {"note": "Its form lies over another that a wider search found at its site. Its form is of a sort that in HSE06 is almost never as stable as charge +1, except in Ga-rich films with no In.", "r²SCAN": 0.066, "LAK": 0.069, "HSE06": 0.069}, {"note": "Its form is shallow in r²SCAN, and may ionise in a larger cell. Its form is of a sort that in HSE06 is almost never as stable as charge +1, except in Ga-rich films with no In.", "r²SCAN": 0.077, "LAK": 0.079, "HSE06": 0.08}, {"note": "Its form is of a sort that in HSE06 is almost never as stable as charge +1, except in Ga-rich films with no In.", "r²SCAN": 0.053, "LAK": 0.056, "HSE06": 0.054}, {"note": "Its form lies over another that a wider search found at its site. Its form is of a sort that in HSE06 is almost never as stable as charge +1, except in Ga-rich films with no In.", "r²SCAN": 0.044, "LAK": 0.046, "HSE06": 0.044}, {"note": "Its form is of a sort that in HSE06 is almost never as stable as charge +1, except in Ga-rich films with no In.", "r²SCAN": 0.087, "LAK": 0.091, "HSE06": 0.089}, {"note": "Its form leaves a lasting rearrangement of the film. Its form lies over another that a wider search found at its site. Its form is of a sort that in HSE06 is almost never as stable as charge +1, except in Ga-rich films with no In.", "r²SCAN": 0.075, "LAK": 0.078, "HSE06": 0.077}, {"note": "Its form is of a sort that in HSE06 is almost never as stable as charge +1, except in Ga-rich films with no In.", "r²SCAN": 0.064, "LAK": 0.066, "HSE06": 0.065}]}, {"quantity": "the size of ²H's C_Q at an H on metal at charge +1, in MHz", "methods_and_checks": ["Plane-wave PAW DFT in VASP 6.6.1, with the potentials In_d, Ga_d_GW, Zn, O and H, at 450 eV, in a periodic amorphous cell of about 72 metal atoms, made self-consistent at the one k-point (¼, ¼, ¼). Each run begins with a rough one in PBEsol, which in a charged cell gives a BRMIX warning, as it starts from neutral atoms. Every run is a single point at a structure that r²SCAN relaxed in our DFT code, in a cell that a learned potential had quenched. A defect's structure is a minimum from a search about one site. It needn't be the lowest there, nor its charge the stable one. The cell has one defect for about 100 O, and a uniform background cancels any charge. Its O are matched to the perfect film's by the least movement, which also names any vacant site, and a distance from the defect is from the nearest of that site and its H. r²SCAN and LAK are meta-GGAs, and HSE06 is a screened hybrid. A quadrupole coupling, as NMR sees it, is C_Q = eQV_zz/h, where V_zz is the largest principal value in size of the electric field gradient at the nucleus, with the atoms at rest and no spin. η is that tensor's asymmetry, from 0 to 1, and near 1 the sign of C_Q means little. Q is 2.85783 for ²H, −25.58 for ¹⁷O, 772 for ¹¹⁵In, 107 for ⁷¹Ga and 122 for ⁶⁷Zn, in mb (Pyykkö, Mol. Phys. 116, 1328, 2018), the last good to 8%. The cores are frozen, so their polarisation is left out. The atoms described are any H, any hydroxyl's O, the nearest metal to any H on metal and, where electrons are trapped, the nearby metal or pair of metals whose spheres gain most s electrons in r²SCAN. Beside an H, those must also match the metals that hold the electrons in our DFT code. If that leaves no O or no metal, the most changed one is added, which is that within 4 Å whose 1s level the defect moves most, up or down. In, Ga and Zn count as bonded to O within 2.65, 2.35 and 2.5 Å, and to H within 2.45, 2.2 and 2.25, and H to O within 1.3. Against PySCF's r²SCAN with all electrons in 11 small molecules, the gradients at In, Ga and Zn were on average 10 to 12% too small with the usual potentials, and 2 to 4% with semicore ones, which free the next s and p shells. With either they were about 4% too small at O, and 3% too large at H. In four cells of amorphous InGaZnO₄, semicore potentials raised In's by 10%, Ga's by 9% and Zn's by 4%. No value here is corrected for that. In five defects' cells with the usual potentials, a cutoff of 600 eV or four k-points moved an element's in r²SCAN by under 1% on average. No larger cell was tried, and no second code has repeated a film. Against seven measured couplings of Zn, Ga and O in crystalline oxides and hydroxides, r²SCAN's median miss was 20%, which misses our bar of 15%, LAK's 20% and HSE06's 18%. r²SCAN's were 20 to 26% too small at three Ga, 43% at the one Zn, and up to 17% too large at three O. With semicore potentials, which we tried afterwards, its median miss was 18%. We found none at In or H, or in a film."], "members": [{"r²SCAN": 0.078, "LAK": 0.081, "HSE06": 0.08}, {"r²SCAN": 0.065, "LAK": 0.068, "HSE06": 0.066}, {"note": "Its form leaves a lasting rearrangement of the film.", "r²SCAN": 0.074, "LAK": 0.077, "HSE06": 0.078}, {"r²SCAN": 0.058, "LAK": 0.062, "HSE06": 0.061}, {"note": "Its form leaves a lasting rearrangement of the film.", "r²SCAN": 0.089, "LAK": 0.092, "HSE06": 0.092}, {"r²SCAN": 0.058, "LAK": 0.06, "HSE06": 0.06}, {"r²SCAN": 0.078, "LAK": 0.081, "HSE06": 0.079}, {"note": "Its form leaves a lasting rearrangement of the film.", "r²SCAN": 0.082, "LAK": 0.084, "HSE06": 0.085}, {"note": "Its form leaves a lasting rearrangement of the film. Its form lies over another that a wider search found at its site.", "r²SCAN": 0.044, "LAK": 0.045, "HSE06": 0.046}, {"r²SCAN": 0.077, "LAK": 0.081, "HSE06": 0.078}, {"note": "Its form leaves a lasting rearrangement of the film.", "r²SCAN": 0.054, "LAK": 0.056, "HSE06": 0.055}, {"note": "Its form lies over another that a wider search found at its site.", "LAK": 0.05, "HSE06": 0.05}, {"r²SCAN": 0.075, "LAK": 0.078, "HSE06": 0.076}, {"r²SCAN": 0.041, "LAK": 0.042, "HSE06": 0.042}, {"r²SCAN": 0.065, "LAK": 0.068, "HSE06": 0.065}, {"r²SCAN": 0.078, "LAK": 0.081, "HSE06": 0.078}, {"r²SCAN": 0.083, "LAK": 0.086, "HSE06": 0.083}, {"r²SCAN": 0.066, "LAK": 0.069, "HSE06": 0.069}, {"r²SCAN": 0.069, "LAK": 0.072, "HSE06": 0.07}, {"r²SCAN": 0.059, "LAK": 0.062, "HSE06": 0.061}, {"r²SCAN": 0.067, "LAK": 0.069, "HSE06": 0.068}, {"note": "Its form leaves a lasting rearrangement of the film.", "r²SCAN": 0.075, "LAK": 0.078, "HSE06": 0.076}, {"r²SCAN": 0.085, "LAK": 0.089, "HSE06": 0.086}, {"note": "Its form leaves a lasting rearrangement of the film.", "r²SCAN": 0.074, "LAK": 0.077, "HSE06": 0.077}]}, {"quantity": "the size of ¹¹⁵In's C_Q at a metal with a share of the trapped electrons at charge −1 (with two electrons trapped on metals), in MHz", "methods_and_checks": ["Plane-wave PAW DFT in VASP 6.6.1, with the potentials In_d, Ga_d_GW, Zn, O and H, at 450 eV, in a periodic amorphous cell of about 72 metal atoms, made self-consistent at the one k-point (¼, ¼, ¼). Each run begins with a rough one in PBEsol, which in a charged cell gives a BRMIX warning, as it starts from neutral atoms. Every run is a single point at a structure that r²SCAN relaxed in our DFT code, in a cell that a learned potential had quenched. A defect's structure is a minimum from a search about one site. It needn't be the lowest there, nor its charge the stable one. The cell has one defect for about 100 O, and a uniform background cancels any charge. Its O are matched to the perfect film's by the least movement, which also names any vacant site, and a distance from the defect is from the nearest of that site and its H. r²SCAN and LAK are meta-GGAs, and HSE06 is a screened hybrid. A quadrupole coupling, as NMR sees it, is C_Q = eQV_zz/h, where V_zz is the largest principal value in size of the electric field gradient at the nucleus, with the atoms at rest and no spin. η is that tensor's asymmetry, from 0 to 1, and near 1 the sign of C_Q means little. Q is 2.85783 for ²H, −25.58 for ¹⁷O, 772 for ¹¹⁵In, 107 for ⁷¹Ga and 122 for ⁶⁷Zn, in mb (Pyykkö, Mol. Phys. 116, 1328, 2018), the last good to 8%. The cores are frozen, so their polarisation is left out. The atoms described are any H, any hydroxyl's O, the nearest metal to any H on metal and, where electrons are trapped, the nearby metal or pair of metals whose spheres gain most s electrons in r²SCAN. Beside an H, those must also match the metals that hold the electrons in our DFT code. If that leaves no O or no metal, the most changed one is added, which is that within 4 Å whose 1s level the defect moves most, up or down. In, Ga and Zn count as bonded to O within 2.65, 2.35 and 2.5 Å, and to H within 2.45, 2.2 and 2.25, and H to O within 1.3. Against PySCF's r²SCAN with all electrons in 11 small molecules, the gradients at In, Ga and Zn were on average 10 to 12% too small with the usual potentials, and 2 to 4% with semicore ones, which free the next s and p shells. With either they were about 4% too small at O, and 3% too large at H. In four cells of amorphous InGaZnO₄, semicore potentials raised In's by 10%, Ga's by 9% and Zn's by 4%. No value here is corrected for that. In five defects' cells with the usual potentials, a cutoff of 600 eV or four k-points moved an element's in r²SCAN by under 1% on average. No larger cell was tried, and no second code has repeated a film. Against seven measured couplings of Zn, Ga and O in crystalline oxides and hydroxides, r²SCAN's median miss was 20%, which misses our bar of 15%, LAK's 20% and HSE06's 18%. r²SCAN's were 20 to 26% too small at three Ga, 43% at the one Zn, and up to 17% too large at three O. With semicore potentials, which we tried afterwards, its median miss was 18%. We found none at In or H, or in a film."], "members": [{"member": "cell 1, site 132, In 4 (4 O)", "note": "Its form is of a sort that in HSE06 is almost never as stable as charge +1, except in Ga-rich films with no In.", "r²SCAN": 258.0, "LAK": 270.0, "HSE06": 278.0}, {"member": "cell 1, site 142, In 8 (4 O)", "note": "Its form leaves a lasting rearrangement of the film. Its form lies over another that a wider search found at its site. Its form is of a sort that in HSE06 is almost never as stable as charge +1, except in Ga-rich films with no In.", "r²SCAN": 386.0, "LAK": 395.0, "HSE06": 406.0}, {"member": "cell 2, site 126, In 11 (4 O)", "note": "Its form lies over another that a wider search found at its site. Its form is of a sort that in HSE06 is almost never as stable as charge +1, except in Ga-rich films with no In.", "r²SCAN": 290.0, "LAK": 304.0, "HSE06": 311.0}, {"member": "cell 2, site 80, In 1 (3 O and 1 H)", "note": "Its form lies over another that a wider search found at its site. Its form is of a sort that in HSE06 is almost never as stable as charge +1, except in Ga-rich films with no In.", "r²SCAN": 382.0, "LAK": 393.0, "HSE06": 406.0}, {"member": "cell 2, site 98, In 15 (4 O and 1 H)", "note": "Its form is shallow in r²SCAN, and may ionise in a larger cell. Its form is of a sort that in HSE06 is almost never as stable as charge +1, except in Ga-rich films with no In.", "r²SCAN": 369.0, "LAK": 382.0, "HSE06": 400.0}, {"member": "cell 3, site 106, In 2 (5 O)", "note": "Its form lies over another that a wider search found at its site. Its form is of a sort that in HSE06 is almost never as stable as charge +1, except in Ga-rich films with no In. Its form relaxes to another structure in HSE06.", "r²SCAN": 108.0, "LAK": 105.0, "HSE06": 111.0}, {"member": "cell 3, site 106, from a later search, In 2 (5 O)", "note": "Its form lies over another that a wider search found at its site. Its form is of a sort that in HSE06 is almost never as stable as charge +1, except in Ga-rich films with no In.", "r²SCAN": 180.0, "LAK": 194.0, "HSE06": 196.0}, {"member": "cell 3, site 118, In 10 (4 O)", "note": "Its form leaves a lasting rearrangement of the film. Its form is of a sort that in HSE06 is almost never as stable as charge +1, except in Ga-rich films with no In.", "r²SCAN": 375.0, "LAK": 386.0, "HSE06": 398.0}, {"member": "cell 4, site 139, In 10 (4 O)", "note": "Its form is of a sort that in HSE06 is almost never as stable as charge +1, except in Ga-rich films with no In.", "r²SCAN": 291.0, "LAK": 302.0, "HSE06": 310.0}, {"member": "cell 4, site 81, In 13 (3 O)", "note": "Its form is shallow in r²SCAN, and may ionise in a larger cell. Its form leaves a lasting rearrangement of the film. Its form is of a sort that in HSE06 is almost never as stable as charge +1, except in Ga-rich films with no In.", "r²SCAN": 274.0, "LAK": 290.0, "HSE06": 288.0}, {"member": "cell 4, site 90, In 5 (4 O)", "note": "Its form lies over another that a wider search found at its site. Its form is of a sort that in HSE06 is almost never as stable as charge +1, except in Ga-rich films with no In.", "r²SCAN": 339.0, "LAK": 337.0, "HSE06": 353.0}, {"member": "cell 4, site 90, In 9 (4 O)", "note": "Its form lies over another that a wider search found at its site. Its form is of a sort that in HSE06 is almost never as stable as charge +1, except in Ga-rich films with no In.", "r²SCAN": 322.0, "LAK": 329.0, "HSE06": 343.0}, {"member": "cell 5, site 151, In 3 (4 O)", "note": "Its form leaves a lasting rearrangement of the film. Its form is of a sort that in HSE06 is almost never as stable as charge +1, except in Ga-rich films with no In.", "r²SCAN": 318.0, "LAK": 328.0, "HSE06": 338.0}, {"member": "cell 5, site 157, In 7 (5 O)", "note": "Its form is shallow in r²SCAN, and may ionise in a larger cell. Its form lies over another that a wider search found at its site. Its form is of a sort that in HSE06 is almost never as stable as charge +1, except in Ga-rich films with no In.", "r²SCAN": 172.0, "LAK": 173.0, "HSE06": 184.0}, {"member": "cell 5, site 163, In 12 (4 O)", "note": "Its form is shallow in r²SCAN, and may ionise in a larger cell. Its form lies over another that a wider search found at its site. Its form is of a sort that in HSE06 is almost never as stable as charge +1, except in Ga-rich films with no In.", "r²SCAN": 290.0, "LAK": 303.0, "HSE06": 313.0}, {"member": "cell 6, site 119, In 14 (4 O)", "note": "Its form is of a sort that in HSE06 is almost never as stable as charge +1, except in Ga-rich films with no In.", "r²SCAN": 365.0, "LAK": 377.0, "HSE06": 388.0}, {"member": "cell 6, site 138, In 16 (3 O)", "note": "Its form is shallow in r²SCAN, and may ionise in a larger cell. Its form leaves a lasting rearrangement of the film. Its form is of a sort that in HSE06 is almost never as stable as charge +1, except in Ga-rich films with no In.", "r²SCAN": 324.0, "LAK": 343.0, "HSE06": 348.0}, {"member": "cell 6, site 161, In 15 (3 O)", "note": "Its form is shallow in r²SCAN, and may ionise in a larger cell. Its form leaves a lasting rearrangement of the film. Its form lies over another that a wider search found at its site. Its form is of a sort that in HSE06 is almost never as stable as charge +1, except in Ga-rich films with no In.", "r²SCAN": 238.0, "LAK": 242.0, "HSE06": 245.0}, {"member": "cell 7, site 159, In 15 (4 O)", "note": "Its form lies over another that a wider search found at its site. Its form is of a sort that in HSE06 is almost never as stable as charge +1, except in Ga-rich films with no In.", "r²SCAN": 343.0, "LAK": 356.0, "HSE06": 368.0}, {"member": "cell 7, site 97, In 13 (4 O)", "note": "Its form lies over another that a wider search found at its site. Its form is of a sort that in HSE06 is almost never as stable as charge +1, except in Ga-rich films with no In.", "r²SCAN": 486.0, "LAK": 495.0, "HSE06": 515.0}, {"member": "cell 8, site 113, In 10 (4 O)", "note": "Its form is of a sort that in HSE06 is almost never as stable as charge +1, except in Ga-rich films with no In.", "r²SCAN": 389.0, "LAK": 387.0, "HSE06": 407.0}, {"member": "cell 8, site 91, In 6 (2 O)", "note": "Its form is of a sort that in HSE06 is almost never as stable as charge +1, except in Ga-rich films with no In.", "r²SCAN": 341.0, "LAK": 339.0, "HSE06": 347.0}], "agreement": {"margin": 2.0, "all methods": {"on_each_member's_sign": {"agree": 22, "disagree": 0}, "on_each_pair's_order": {"agree": 217, "disagree": 4, "too_close_to_tell": 10}}, "LAK against r²SCAN": {"on_each_member's_sign": {"agree": 22, "disagree": 0}, "on_each_pair's_order": {"agree": 218, "disagree": 4, "too_close_to_tell": 9}, "mean_difference": 8.64, "mean_absolute_difference_as_percent_of_the_mean_size": 3.0, "mean_absolute_difference_in_changes_between_members_as_percent_of_their_mean_size": 7.7}, "HSE06 against r²SCAN": {"on_each_member's_sign": {"agree": 22, "disagree": 0}, "on_each_pair's_order": {"agree": 220, "disagree": 0, "too_close_to_tell": 11}, "mean_difference": 18.8, "mean_absolute_difference_as_percent_of_the_mean_size": 6.0, "mean_absolute_difference_in_changes_between_members_as_percent_of_their_mean_size": 8.5}}}, {"quantity": "the size of ¹⁷O's C_Q at the most changed O within 4 Å at charge −1 (with two electrons trapped on metals), in MHz", "methods_and_checks": ["Plane-wave PAW DFT in VASP 6.6.1, with the potentials In_d, Ga_d_GW, Zn, O and H, at 450 eV, in a periodic amorphous cell of about 72 metal atoms, made self-consistent at the one k-point (¼, ¼, ¼). Each run begins with a rough one in PBEsol, which in a charged cell gives a BRMIX warning, as it starts from neutral atoms. Every run is a single point at a structure that r²SCAN relaxed in our DFT code, in a cell that a learned potential had quenched. A defect's structure is a minimum from a search about one site. It needn't be the lowest there, nor its charge the stable one. The cell has one defect for about 100 O, and a uniform background cancels any charge. Its O are matched to the perfect film's by the least movement, which also names any vacant site, and a distance from the defect is from the nearest of that site and its H. r²SCAN and LAK are meta-GGAs, and HSE06 is a screened hybrid. A quadrupole coupling, as NMR sees it, is C_Q = eQV_zz/h, where V_zz is the largest principal value in size of the electric field gradient at the nucleus, with the atoms at rest and no spin. η is that tensor's asymmetry, from 0 to 1, and near 1 the sign of C_Q means little. Q is 2.85783 for ²H, −25.58 for ¹⁷O, 772 for ¹¹⁵In, 107 for ⁷¹Ga and 122 for ⁶⁷Zn, in mb (Pyykkö, Mol. Phys. 116, 1328, 2018), the last good to 8%. The cores are frozen, so their polarisation is left out. The atoms described are any H, any hydroxyl's O, the nearest metal to any H on metal and, where electrons are trapped, the nearby metal or pair of metals whose spheres gain most s electrons in r²SCAN. Beside an H, those must also match the metals that hold the electrons in our DFT code. If that leaves no O or no metal, the most changed one is added, which is that within 4 Å whose 1s level the defect moves most, up or down. In, Ga and Zn count as bonded to O within 2.65, 2.35 and 2.5 Å, and to H within 2.45, 2.2 and 2.25, and H to O within 1.3. Against PySCF's r²SCAN with all electrons in 11 small molecules, the gradients at In, Ga and Zn were on average 10 to 12% too small with the usual potentials, and 2 to 4% with semicore ones, which free the next s and p shells. With either they were about 4% too small at O, and 3% too large at H. In four cells of amorphous InGaZnO₄, semicore potentials raised In's by 10%, Ga's by 9% and Zn's by 4%. No value here is corrected for that. In five defects' cells with the usual potentials, a cutoff of 600 eV or four k-points moved an element's in r²SCAN by under 1% on average. No larger cell was tried, and no second code has repeated a film. Against seven measured couplings of Zn, Ga and O in crystalline oxides and hydroxides, r²SCAN's median miss was 20%, which misses our bar of 15%, LAK's 20% and HSE06's 18%. r²SCAN's were 20 to 26% too small at three Ga, 43% at the one Zn, and up to 17% too large at three O. With semicore potentials, which we tried afterwards, its median miss was 18%. We found none at In or H, or in a film."], "members": [{"member": "cell 1, site 132, O 142 (Ga2Zn2)", "note": "Its form is of a sort that in HSE06 is almost never as stable as charge +1, except in Ga-rich films with no In.", "r²SCAN": 4.7, "LAK": 4.52, "HSE06": 4.83}, {"member": "cell 1, site 136, O 162 (Ga3)", "note": "Its form is of a sort that in HSE06 is almost never as stable as charge +1, except in Ga-rich films with no In.", "r²SCAN": 5.38, "LAK": 5.08, "HSE06": 5.54}, {"member": "cell 1, site 142, O 110 (In2Ga)", "note": "Its form leaves a lasting rearrangement of the film. Its form lies over another that a wider search found at its site. Its form is of a sort that in HSE06 is almost never as stable as charge +1, except in Ga-rich films with no In.", "r²SCAN": 4.85, "LAK": 4.59, "HSE06": 5.04}, {"member": "cell 2, site 126, O 117 (In2GaZn)", "note": "Its form lies over another that a wider search found at its site. Its form is of a sort that in HSE06 is almost never as stable as charge +1, except in Ga-rich films with no In.", "r²SCAN": 2.06, "LAK": 2.0, "HSE06": 2.05}, {"member": "cell 2, site 80, O 73 (In2Ga2)", "note": "Its form lies over another that a wider search found at its site. Its form is of a sort that in HSE06 is almost never as stable as charge +1, except in Ga-rich films with no In.", "r²SCAN": 3.29, "LAK": 3.14, "HSE06": 3.43}, {"member": "cell 2, site 98, O 99 (GaZn2)", "note": "Its form is shallow in r²SCAN, and may ionise in a larger cell. Its form is of a sort that in HSE06 is almost never as stable as charge +1, except in Ga-rich films with no In.", "r²SCAN": 5.45, "LAK": 5.14, "HSE06": 5.58}, {"member": "cell 3, site 106, O 155 (In2GaZn)", "note": "Its form lies over another that a wider search found at its site. Its form is of a sort that in HSE06 is almost never as stable as charge +1, except in Ga-rich films with no In. Its form relaxes to another structure in HSE06.", "r²SCAN": 3.63, "LAK": 3.41, "HSE06": 3.74}, {"member": "cell 3, site 106, from a later search, O 103 (Ga2Zn)", "note": "Its form lies over another that a wider search found at its site. Its form is of a sort that in HSE06 is almost never as stable as charge +1, except in Ga-rich films with no In.", "r²SCAN": 4.54, "LAK": 4.3, "HSE06": 4.7}, {"member": "cell 3, site 118, O 96 (InGaZn)", "note": "Its form leaves a lasting rearrangement of the film. Its form is of a sort that in HSE06 is almost never as stable as charge +1, except in Ga-rich films with no In.", "r²SCAN": 3.74, "LAK": 3.56, "HSE06": 3.9}, {"member": "cell 3, site 150, O 98 (InGaZn)", "note": "Its form is shallow in r²SCAN, and may ionise in a larger cell. Its form is of a sort that in HSE06 is almost never as stable as charge +1, except in Ga-rich films with no In.", "r²SCAN": 4.1, "LAK": 3.86, "HSE06": 4.27}, {"member": "cell 4, site 139, O 164 (InGaZn)", "note": "Its form is of a sort that in HSE06 is almost never as stable as charge +1, except in Ga-rich films with no In.", "r²SCAN": 2.88, "LAK": 2.77, "HSE06": 2.93}, {"member": "cell 4, site 81, O 148 (InGa2)", "note": "Its form is shallow in r²SCAN, and may ionise in a larger cell. Its form leaves a lasting rearrangement of the film. Its form is of a sort that in HSE06 is almost never as stable as charge +1, except in Ga-rich films with no In.", "r²SCAN": 5.62, "LAK": 5.35, "HSE06": 5.92}, {"member": "cell 4, site 90, O 92 (InGaZn2)", "note": "Its form lies over another that a wider search found at its site. Its form is of a sort that in HSE06 is almost never as stable as charge +1, except in Ga-rich films with no In.", "r²SCAN": 3.49, "LAK": 3.37, "HSE06": 3.56}, {"member": "cell 5, site 151, O 150 (InGa2Zn)", "note": "Its form leaves a lasting rearrangement of the film. Its form is of a sort that in HSE06 is almost never as stable as charge +1, except in Ga-rich films with no In.", "r²SCAN": 2.51, "LAK": 2.42, "HSE06": 2.55}, {"member": "cell 5, site 157, O 166 (InGa2)", "note": "Its form is shallow in r²SCAN, and may ionise in a larger cell. Its form lies over another that a wider search found at its site. Its form is of a sort that in HSE06 is almost never as stable as charge +1, except in Ga-rich films with no In.", "r²SCAN": 5.44, "LAK": 5.08, "HSE06": 5.71}, {"member": "cell 5, site 163, O 100 (Ga2Zn)", "note": "Its form is shallow in r²SCAN, and may ionise in a larger cell. Its form lies over another that a wider search found at its site. Its form is of a sort that in HSE06 is almost never as stable as charge +1, except in Ga-rich films with no In.", "r²SCAN": 3.87, "LAK": 3.66, "HSE06": 4.1}, {"member": "cell 5, site 163, from a later search, O 145 (InZn2)", "note": "Its form lies over another that a wider search found at its site. Its form is of a sort that in HSE06 is almost never as stable as charge +1, except in Ga-rich films with no In.", "r²SCAN": 4.47, "LAK": 4.19, "HSE06": 4.53}, {"member": "cell 6, site 119, O 83 (In2Ga2)", "note": "Its form is of a sort that in HSE06 is almost never as stable as charge +1, except in Ga-rich films with no In.", "r²SCAN": 1.15, "LAK": 0.99, "HSE06": 1.23}, {"member": "cell 6, site 138, O 111 (InGa2)", "note": "Its form is shallow in r²SCAN, and may ionise in a larger cell. Its form leaves a lasting rearrangement of the film. Its form is of a sort that in HSE06 is almost never as stable as charge +1, except in Ga-rich films with no In.", "r²SCAN": 4.18, "LAK": 3.89, "HSE06": 4.37}, {"member": "cell 6, site 161, O 92 (InGa2)", "note": "Its form is shallow in r²SCAN, and may ionise in a larger cell. Its form leaves a lasting rearrangement of the film. Its form lies over another that a wider search found at its site. Its form is of a sort that in HSE06 is almost never as stable as charge +1, except in Ga-rich films with no In.", "r²SCAN": 4.95, "LAK": 4.69, "HSE06": 5.16}, {"member": "cell 6, site 161, from a later search, O 92 (InGa2)", "note": "Its form is shallow in r²SCAN, and may ionise in a larger cell. Its form is of a sort that in HSE06 is almost never as stable as charge +1, except in Ga-rich films with no In.", "r²SCAN": 5.61, "LAK": 5.27, "HSE06": 5.83}, {"member": "cell 7, site 159, O 115 (Ga2Zn)", "note": "Its form lies over another that a wider search found at its site. Its form is of a sort that in HSE06 is almost never as stable as charge +1, except in Ga-rich films with no In.", "r²SCAN": 6.02, "LAK": 5.7, "HSE06": 6.14}, {"member": "cell 7, site 159, from a later search, O 115 (Ga2Zn)", "note": "Its form is shallow in r²SCAN, and may ionise in a larger cell. Its form is of a sort that in HSE06 is almost never as stable as charge +1, except in Ga-rich films with no In.", "r²SCAN": 5.75, "LAK": 5.43, "HSE06": 5.89}, {"member": "cell 7, site 89, O 91 (GaZn2)", "note": "Its form is of a sort that in HSE06 is almost never as stable as charge +1, except in Ga-rich films with no In.", "r²SCAN": 4.99, "LAK": 4.83, "HSE06": 5.1}, {"member": "cell 7, site 97, O 135 (Ga2Zn)", "note": "Its form lies over another that a wider search found at its site. Its form is of a sort that in HSE06 is almost never as stable as charge +1, except in Ga-rich films with no In.", "r²SCAN": 4.3, "LAK": 4.16, "HSE06": 4.36}, {"member": "cell 8, site 113, O 132 (In2Ga)", "note": "Its form is of a sort that in HSE06 is almost never as stable as charge +1, except in Ga-rich films with no In.", "r²SCAN": 3.52, "LAK": 3.22, "HSE06": 3.8}, {"member": "cell 8, site 122, O 95 (InGaZn)", "note": "Its form leaves a lasting rearrangement of the film. Its form lies over another that a wider search found at its site. Its form is of a sort that in HSE06 is almost never as stable as charge +1, except in Ga-rich films with no In.", "r²SCAN": 4.67, "LAK": 4.29, "HSE06": 4.89}, {"member": "cell 8, site 91, O 126 (Ga3)", "note": "Its form is of a sort that in HSE06 is almost never as stable as charge +1, except in Ga-rich films with no In.", "r²SCAN": 4.3, "LAK": 3.98, "HSE06": 4.52}], "agreement": {"margin": 0.02, "all methods": {"on_each_member's_sign": {"agree": 28, "disagree": 0}, "on_each_pair's_order": {"agree": 366, "disagree": 7, "too_close_to_tell": 5}}, "LAK against r²SCAN": {"on_each_member's_sign": {"agree": 28, "disagree": 0}, "on_each_pair's_order": {"agree": 372, "disagree": 1, "too_close_to_tell": 5}, "mean_difference": -0.235, "mean_absolute_difference_as_percent_of_the_mean_size": 5.5, "mean_absolute_difference_in_changes_between_members_as_percent_of_their_mean_size": 7.6}, "HSE06 against r²SCAN": {"on_each_member's_sign": {"agree": 28, "disagree": 0}, "on_each_pair's_order": {"agree": 369, "disagree": 4, "too_close_to_tell": 5}, "mean_difference": 0.15, "mean_absolute_difference_as_percent_of_the_mean_size": 3.5, "mean_absolute_difference_in_changes_between_members_as_percent_of_their_mean_size": 6.8}}}, {"quantity": "the size of ¹⁷O's C_Q at the most changed O within 4 Å at charge +1, in MHz", "methods_and_checks": ["Plane-wave PAW DFT in VASP 6.6.1, with the potentials In_d, Ga_d_GW, Zn, O and H, at 450 eV, in a periodic amorphous cell of about 72 metal atoms, made self-consistent at the one k-point (¼, ¼, ¼). Each run begins with a rough one in PBEsol, which in a charged cell gives a BRMIX warning, as it starts from neutral atoms. Every run is a single point at a structure that r²SCAN relaxed in our DFT code, in a cell that a learned potential had quenched. A defect's structure is a minimum from a search about one site. It needn't be the lowest there, nor its charge the stable one. The cell has one defect for about 100 O, and a uniform background cancels any charge. Its O are matched to the perfect film's by the least movement, which also names any vacant site, and a distance from the defect is from the nearest of that site and its H. r²SCAN and LAK are meta-GGAs, and HSE06 is a screened hybrid. A quadrupole coupling, as NMR sees it, is C_Q = eQV_zz/h, where V_zz is the largest principal value in size of the electric field gradient at the nucleus, with the atoms at rest and no spin. η is that tensor's asymmetry, from 0 to 1, and near 1 the sign of C_Q means little. Q is 2.85783 for ²H, −25.58 for ¹⁷O, 772 for ¹¹⁵In, 107 for ⁷¹Ga and 122 for ⁶⁷Zn, in mb (Pyykkö, Mol. Phys. 116, 1328, 2018), the last good to 8%. The cores are frozen, so their polarisation is left out. The atoms described are any H, any hydroxyl's O, the nearest metal to any H on metal and, where electrons are trapped, the nearby metal or pair of metals whose spheres gain most s electrons in r²SCAN. Beside an H, those must also match the metals that hold the electrons in our DFT code. If that leaves no O or no metal, the most changed one is added, which is that within 4 Å whose 1s level the defect moves most, up or down. In, Ga and Zn count as bonded to O within 2.65, 2.35 and 2.5 Å, and to H within 2.45, 2.2 and 2.25, and H to O within 1.3. Against PySCF's r²SCAN with all electrons in 11 small molecules, the gradients at In, Ga and Zn were on average 10 to 12% too small with the usual potentials, and 2 to 4% with semicore ones, which free the next s and p shells. With either they were about 4% too small at O, and 3% too large at H. In four cells of amorphous InGaZnO₄, semicore potentials raised In's by 10%, Ga's by 9% and Zn's by 4%. No value here is corrected for that. In five defects' cells with the usual potentials, a cutoff of 600 eV or four k-points moved an element's in r²SCAN by under 1% on average. No larger cell was tried, and no second code has repeated a film. Against seven measured couplings of Zn, Ga and O in crystalline oxides and hydroxides, r²SCAN's median miss was 20%, which misses our bar of 15%, LAK's 20% and HSE06's 18%. r²SCAN's were 20 to 26% too small at three Ga, 43% at the one Zn, and up to 17% too large at three O. With semicore potentials, which we tried afterwards, its median miss was 18%. We found none at In or H, or in a film."], "members": [{"member": "cell 1, site 132, O 72 (Ga2Zn)", "r²SCAN": 5.91, "LAK": 5.59, "HSE06": 6.08}, {"member": "cell 1, site 136, O 116 (Ga3)", "r²SCAN": 5.59, "LAK": 5.28, "HSE06": 5.78}, {"member": "cell 1, site 142, O 110 (In3Ga)", "note": "Its form leaves a lasting rearrangement of the film.", "r²SCAN": 1.91, "LAK": 1.83, "HSE06": 1.97}, {"member": "cell 2, site 126, O 130 (InGaZn)", "r²SCAN": 5.63, "LAK": 5.3, "HSE06": 5.79}, {"member": "cell 2, site 80, O 127 (InGaZn)", "note": "Its form leaves a lasting rearrangement of the film.", "r²SCAN": 6.0, "LAK": 5.64, "HSE06": 6.21}, {"member": "cell 2, site 98, O 95 (InZn3)", "r²SCAN": 3.4, "LAK": 3.23, "HSE06": 3.54}, {"member": "cell 3, site 106, O 122 (In3Ga)", "r²SCAN": 1.72, "LAK": 1.69, "HSE06": 1.72}, {"member": "cell 3, site 118, O 97 (In2Ga)", "note": "Its form leaves a lasting rearrangement of the film.", "r²SCAN": 3.92, "LAK": 3.75, "HSE06": 4.07}, {"member": "cell 3, site 150, O 158 (Ga2Zn)", "note": "Its form leaves a lasting rearrangement of the film. Its form lies over another that a wider search found at its site.", "r²SCAN": 5.62, "LAK": 5.31, "HSE06": 5.81}, {"member": "cell 4, site 139, O 152 (Ga2Zn)", "r²SCAN": 5.8, "LAK": 5.4, "HSE06": 5.99}, {"member": "cell 4, site 81, O 90 (In2Ga)", "note": "Its form leaves a lasting rearrangement of the film.", "r²SCAN": 6.58, "LAK": 6.21, "HSE06": 6.8}, {"member": "cell 4, site 90, O 92 (InGaZn2)", "note": "Its form lies over another that a wider search found at its site."}, {"member": "cell 5, site 151, O 89 (InGa2)", "r²SCAN": 6.8, "LAK": 6.35, "HSE06": 7.05}, {"member": "cell 5, site 157, O 132 (Ga2Zn)", "r²SCAN": 4.54, "LAK": 4.21, "HSE06": 4.73}, {"member": "cell 5, site 163, O 156 (InGaZn2)", "r²SCAN": 2.13, "LAK": 2.01, "HSE06": 2.22}, {"member": "cell 6, site 119, O 140 (In2Zn2)", "r²SCAN": 2.61, "LAK": 2.41, "HSE06": 2.77}, {"member": "cell 6, site 138, O 73 (In3Zn)", "r²SCAN": 3.34, "LAK": 3.09, "HSE06": 3.51}, {"member": "cell 6, site 161, O 72 (InGaZn)", "r²SCAN": 5.87, "LAK": 5.47, "HSE06": 6.05}, {"member": "cell 7, site 159, O 83 (InGa2)", "r²SCAN": 5.4, "LAK": 5.11, "HSE06": 5.56}, {"member": "cell 7, site 89, O 169 (In2Ga)", "r²SCAN": 6.33, "LAK": 5.96, "HSE06": 6.55}, {"member": "cell 7, site 97, O 112 (In2GaZn)", "r²SCAN": 2.97, "LAK": 2.87, "HSE06": 3.02}, {"member": "cell 8, site 113, O 108 (Ga2Zn2)", "note": "Its form leaves a lasting rearrangement of the film.", "r²SCAN": 3.19, "LAK": 3.1, "HSE06": 3.27}, {"member": "cell 8, site 122, O 111 (Ga3)", "r²SCAN": 5.76, "LAK": 5.37, "HSE06": 5.98}, {"member": "cell 8, site 91, O 74 (Ga2Zn)", "note": "Its form leaves a lasting rearrangement of the film.", "r²SCAN": 5.34, "LAK": 5.02, "HSE06": 5.47}]}, {"quantity": "the size of ⁶⁷Zn's C_Q at a metal with a share of the trapped electrons at charge −1 (with two electrons trapped on metals), in MHz", "methods_and_checks": ["Plane-wave PAW DFT in VASP 6.6.1, with the potentials In_d, Ga_d_GW, Zn, O and H, at 450 eV, in a periodic amorphous cell of about 72 metal atoms, made self-consistent at the one k-point (¼, ¼, ¼). Each run begins with a rough one in PBEsol, which in a charged cell gives a BRMIX warning, as it starts from neutral atoms. Every run is a single point at a structure that r²SCAN relaxed in our DFT code, in a cell that a learned potential had quenched. A defect's structure is a minimum from a search about one site. It needn't be the lowest there, nor its charge the stable one. The cell has one defect for about 100 O, and a uniform background cancels any charge. Its O are matched to the perfect film's by the least movement, which also names any vacant site, and a distance from the defect is from the nearest of that site and its H. r²SCAN and LAK are meta-GGAs, and HSE06 is a screened hybrid. A quadrupole coupling, as NMR sees it, is C_Q = eQV_zz/h, where V_zz is the largest principal value in size of the electric field gradient at the nucleus, with the atoms at rest and no spin. η is that tensor's asymmetry, from 0 to 1, and near 1 the sign of C_Q means little. Q is 2.85783 for ²H, −25.58 for ¹⁷O, 772 for ¹¹⁵In, 107 for ⁷¹Ga and 122 for ⁶⁷Zn, in mb (Pyykkö, Mol. Phys. 116, 1328, 2018), the last good to 8%. The cores are frozen, so their polarisation is left out. The atoms described are any H, any hydroxyl's O, the nearest metal to any H on metal and, where electrons are trapped, the nearby metal or pair of metals whose spheres gain most s electrons in r²SCAN. Beside an H, those must also match the metals that hold the electrons in our DFT code. If that leaves no O or no metal, the most changed one is added, which is that within 4 Å whose 1s level the defect moves most, up or down. In, Ga and Zn count as bonded to O within 2.65, 2.35 and 2.5 Å, and to H within 2.45, 2.2 and 2.25, and H to O within 1.3. Against PySCF's r²SCAN with all electrons in 11 small molecules, the gradients at In, Ga and Zn were on average 10 to 12% too small with the usual potentials, and 2 to 4% with semicore ones, which free the next s and p shells. With either they were about 4% too small at O, and 3% too large at H. In four cells of amorphous InGaZnO₄, semicore potentials raised In's by 10%, Ga's by 9% and Zn's by 4%. No value here is corrected for that. In five defects' cells with the usual potentials, a cutoff of 600 eV or four k-points moved an element's in r²SCAN by under 1% on average. No larger cell was tried, and no second code has repeated a film. Against seven measured couplings of Zn, Ga and O in crystalline oxides and hydroxides, r²SCAN's median miss was 20%, which misses our bar of 15%, LAK's 20% and HSE06's 18%. r²SCAN's were 20 to 26% too small at three Ga, 43% at the one Zn, and up to 17% too large at three O. With semicore potentials, which we tried afterwards, its median miss was 18%. We found none at In or H, or in a film."], "members": [{"member": "cell 1, site 136, Zn 61 (3 O)", "note": "Its form is of a sort that in HSE06 is almost never as stable as charge +1, except in Ga-rich films with no In.", "r²SCAN": 28.4, "LAK": 29.6, "HSE06": 29.5}, {"member": "cell 3, site 150, Zn 70 (3 O)", "note": "Its form is shallow in r²SCAN, and may ionise in a larger cell. Its form is of a sort that in HSE06 is almost never as stable as charge +1, except in Ga-rich films with no In.", "r²SCAN": 19.0, "LAK": 19.0, "HSE06": 19.0}, {"member": "cell 4, site 139, Zn 69 (3 O)", "note": "Its form is of a sort that in HSE06 is almost never as stable as charge +1, except in Ga-rich films with no In.", "r²SCAN": 16.7, "LAK": 17.4, "HSE06": 17.3}, {"member": "cell 5, site 157, Zn 55 (2 O)", "note": "Its form is shallow in r²SCAN, and may ionise in a larger cell. Its form lies over another that a wider search found at its site. Its form is of a sort that in HSE06 is almost never as stable as charge +1, except in Ga-rich films with no In.", "r²SCAN": 28.8, "LAK": 29.6, "HSE06": 29.3}, {"member": "cell 5, site 163, Zn 61 (3 O)", "note": "Its form is shallow in r²SCAN, and may ionise in a larger cell. Its form lies over another that a wider search found at its site. Its form is of a sort that in HSE06 is almost never as stable as charge +1, except in Ga-rich films with no In.", "r²SCAN": 15.5, "LAK": 16.6, "HSE06": 16.9}, {"member": "cell 5, site 163, from a later search, Zn 59 (3 O)", "note": "Its form lies over another that a wider search found at its site. Its form is of a sort that in HSE06 is almost never as stable as charge +1, except in Ga-rich films with no In.", "r²SCAN": 17.4, "LAK": 18.1, "HSE06": 18.0}, {"member": "cell 7, site 89, Zn 54 (3 O)", "note": "Its form is of a sort that in HSE06 is almost never as stable as charge +1, except in Ga-rich films with no In.", "r²SCAN": 18.3, "LAK": 19.0, "HSE06": 19.0}], "agreement": {"margin": 0.2, "all methods": {"on_each_member's_sign": {"agree": 7, "disagree": 0}, "on_each_pair's_order": {"agree": 19, "disagree": 0, "too_close_to_tell": 2}}, "LAK against r²SCAN": {"on_each_member's_sign": {"agree": 7, "disagree": 0}, "on_each_pair's_order": {"agree": 19, "disagree": 0, "too_close_to_tell": 2}, "mean_difference": 0.743, "mean_absolute_difference_as_percent_of_the_mean_size": 3.6, "mean_absolute_difference_in_changes_between_members_as_percent_of_their_mean_size": 6.9}, "HSE06 against r²SCAN": {"on_each_member's_sign": {"agree": 7, "disagree": 0}, "on_each_pair's_order": {"agree": 19, "disagree": 0, "too_close_to_tell": 2}, "mean_difference": 0.7, "mean_absolute_difference_as_percent_of_the_mean_size": 3.4, "mean_absolute_difference_in_changes_between_members_as_percent_of_their_mean_size": 8.5}}}, {"quantity": "the size of ¹¹⁵In's C_Q at the nearest metal to an H on metal at charge +1, in MHz", "methods_and_checks": ["Plane-wave PAW DFT in VASP 6.6.1, with the potentials In_d, Ga_d_GW, Zn, O and H, at 450 eV, in a periodic amorphous cell of about 72 metal atoms, made self-consistent at the one k-point (¼, ¼, ¼). Each run begins with a rough one in PBEsol, which in a charged cell gives a BRMIX warning, as it starts from neutral atoms. Every run is a single point at a structure that r²SCAN relaxed in our DFT code, in a cell that a learned potential had quenched. A defect's structure is a minimum from a search about one site. It needn't be the lowest there, nor its charge the stable one. The cell has one defect for about 100 O, and a uniform background cancels any charge. Its O are matched to the perfect film's by the least movement, which also names any vacant site, and a distance from the defect is from the nearest of that site and its H. r²SCAN and LAK are meta-GGAs, and HSE06 is a screened hybrid. A quadrupole coupling, as NMR sees it, is C_Q = eQV_zz/h, where V_zz is the largest principal value in size of the electric field gradient at the nucleus, with the atoms at rest and no spin. η is that tensor's asymmetry, from 0 to 1, and near 1 the sign of C_Q means little. Q is 2.85783 for ²H, −25.58 for ¹⁷O, 772 for ¹¹⁵In, 107 for ⁷¹Ga and 122 for ⁶⁷Zn, in mb (Pyykkö, Mol. Phys. 116, 1328, 2018), the last good to 8%. The cores are frozen, so their polarisation is left out. The atoms described are any H, any hydroxyl's O, the nearest metal to any H on metal and, where electrons are trapped, the nearby metal or pair of metals whose spheres gain most s electrons in r²SCAN. Beside an H, those must also match the metals that hold the electrons in our DFT code. If that leaves no O or no metal, the most changed one is added, which is that within 4 Å whose 1s level the defect moves most, up or down. In, Ga and Zn count as bonded to O within 2.65, 2.35 and 2.5 Å, and to H within 2.45, 2.2 and 2.25, and H to O within 1.3. Against PySCF's r²SCAN with all electrons in 11 small molecules, the gradients at In, Ga and Zn were on average 10 to 12% too small with the usual potentials, and 2 to 4% with semicore ones, which free the next s and p shells. With either they were about 4% too small at O, and 3% too large at H. In four cells of amorphous InGaZnO₄, semicore potentials raised In's by 10%, Ga's by 9% and Zn's by 4%. No value here is corrected for that. In five defects' cells with the usual potentials, a cutoff of 600 eV or four k-points moved an element's in r²SCAN by under 1% on average. No larger cell was tried, and no second code has repeated a film. Against seven measured couplings of Zn, Ga and O in crystalline oxides and hydroxides, r²SCAN's median miss was 20%, which misses our bar of 15%, LAK's 20% and HSE06's 18%. r²SCAN's were 20 to 26% too small at three Ga, 43% at the one Zn, and up to 17% too large at three O. With semicore potentials, which we tried afterwards, its median miss was 18%. We found none at In or H, or in a film."], "members": [{"member": "cell 2, site 126, In 11 (4 O and 1 H)", "r²SCAN": 168.0, "LAK": 164.0, "HSE06": 176.0}, {"member": "cell 4, site 81, In 7 (4 O and 1 H)", "note": "Its form leaves a lasting rearrangement of the film.", "r²SCAN": 248.0, "LAK": 244.0, "HSE06": 261.0}], "agreement": {"margin": 2.0, "all methods": {"on_each_member's_sign": {"agree": 2, "disagree": 0}, "on_each_pair's_order": {"agree": 1, "disagree": 0}}, "LAK against r²SCAN": {"on_each_member's_sign": {"agree": 2, "disagree": 0}, "on_each_pair's_order": {"agree": 1, "disagree": 0}, "mean_difference": -4.0, "mean_absolute_difference_as_percent_of_the_mean_size": 1.9, "mean_absolute_difference_in_changes_between_members_as_percent_of_their_mean_size": 0.0}, "HSE06 against r²SCAN": {"on_each_member's_sign": {"agree": 2, "disagree": 0}, "on_each_pair's_order": {"agree": 1, "disagree": 0}, "mean_difference": 10.5, "mean_absolute_difference_as_percent_of_the_mean_size": 5.0, "mean_absolute_difference_in_changes_between_members_as_percent_of_their_mean_size": 6.2}}}, {"quantity": "the size of ¹¹⁵In's C_Q at the nearest metal to an H on metal at charge −1 (with two electrons trapped on metals), in MHz", "methods_and_checks": ["Plane-wave PAW DFT in VASP 6.6.1, with the potentials In_d, Ga_d_GW, Zn, O and H, at 450 eV, in a periodic amorphous cell of about 72 metal atoms, made self-consistent at the one k-point (¼, ¼, ¼). Each run begins with a rough one in PBEsol, which in a charged cell gives a BRMIX warning, as it starts from neutral atoms. Every run is a single point at a structure that r²SCAN relaxed in our DFT code, in a cell that a learned potential had quenched. A defect's structure is a minimum from a search about one site. It needn't be the lowest there, nor its charge the stable one. The cell has one defect for about 100 O, and a uniform background cancels any charge. Its O are matched to the perfect film's by the least movement, which also names any vacant site, and a distance from the defect is from the nearest of that site and its H. r²SCAN and LAK are meta-GGAs, and HSE06 is a screened hybrid. A quadrupole coupling, as NMR sees it, is C_Q = eQV_zz/h, where V_zz is the largest principal value in size of the electric field gradient at the nucleus, with the atoms at rest and no spin. η is that tensor's asymmetry, from 0 to 1, and near 1 the sign of C_Q means little. Q is 2.85783 for ²H, −25.58 for ¹⁷O, 772 for ¹¹⁵In, 107 for ⁷¹Ga and 122 for ⁶⁷Zn, in mb (Pyykkö, Mol. Phys. 116, 1328, 2018), the last good to 8%. The cores are frozen, so their polarisation is left out. The atoms described are any H, any hydroxyl's O, the nearest metal to any H on metal and, where electrons are trapped, the nearby metal or pair of metals whose spheres gain most s electrons in r²SCAN. Beside an H, those must also match the metals that hold the electrons in our DFT code. If that leaves no O or no metal, the most changed one is added, which is that within 4 Å whose 1s level the defect moves most, up or down. In, Ga and Zn count as bonded to O within 2.65, 2.35 and 2.5 Å, and to H within 2.45, 2.2 and 2.25, and H to O within 1.3. Against PySCF's r²SCAN with all electrons in 11 small molecules, the gradients at In, Ga and Zn were on average 10 to 12% too small with the usual potentials, and 2 to 4% with semicore ones, which free the next s and p shells. With either they were about 4% too small at O, and 3% too large at H. In four cells of amorphous InGaZnO₄, semicore potentials raised In's by 10%, Ga's by 9% and Zn's by 4%. No value here is corrected for that. In five defects' cells with the usual potentials, a cutoff of 600 eV or four k-points moved an element's in r²SCAN by under 1% on average. No larger cell was tried, and no second code has repeated a film. Against seven measured couplings of Zn, Ga and O in crystalline oxides and hydroxides, r²SCAN's median miss was 20%, which misses our bar of 15%, LAK's 20% and HSE06's 18%. r²SCAN's were 20 to 26% too small at three Ga, 43% at the one Zn, and up to 17% too large at three O. With semicore potentials, which we tried afterwards, its median miss was 18%. We found none at In or H, or in a film."], "members": [{"member": "cell 2, site 126, In 16 (5 O and 1 H)", "note": "Its form lies over another that a wider search found at its site. Its form is of a sort that in HSE06 is almost never as stable as charge +1, except in Ga-rich films with no In.", "r²SCAN": 186.0, "LAK": 187.0, "HSE06": 196.0}, {"member": "cell 6, site 161, from a later search, In 15 (4 O and 1 H)", "note": "Its form is shallow in r²SCAN, and may ionise in a larger cell. Its form is of a sort that in HSE06 is almost never as stable as charge +1, except in Ga-rich films with no In.", "r²SCAN": 328.0, "LAK": 328.0, "HSE06": 347.0}, {"member": "cell 7, site 89, In 12 (4 O and 1 H)", "note": "Its form is of a sort that in HSE06 is almost never as stable as charge +1, except in Ga-rich films with no In.", "r²SCAN": 413.0, "LAK": 409.0, "HSE06": 434.0}, {"member": "cell 7, site 97, In 5 (4 O and 1 H)", "note": "Its form lies over another that a wider search found at its site. Its form is of a sort that in HSE06 is almost never as stable as charge +1, except in Ga-rich films with no In.", "r²SCAN": 341.0, "LAK": 341.0, "HSE06": 355.0}], "agreement": {"margin": 2.0, "all methods": {"on_each_member's_sign": {"agree": 4, "disagree": 0}, "on_each_pair's_order": {"agree": 6, "disagree": 0}}, "LAK against r²SCAN": {"on_each_member's_sign": {"agree": 4, "disagree": 0}, "on_each_pair's_order": {"agree": 6, "disagree": 0}, "mean_difference": -0.75, "mean_absolute_difference_as_percent_of_the_mean_size": 0.4, "mean_absolute_difference_in_changes_between_members_as_percent_of_their_mean_size": 2.2}, "HSE06 against r²SCAN": {"on_each_member's_sign": {"agree": 4, "disagree": 0}, "on_each_pair's_order": {"agree": 6, "disagree": 0}, "mean_difference": 16.0, "mean_absolute_difference_as_percent_of_the_mean_size": 5.0, "mean_absolute_difference_in_changes_between_members_as_percent_of_their_mean_size": 5.5}}}, {"quantity": "the size of ⁶⁷Zn's C_Q at the nearest metal to an H on metal at charge −1 (with two electrons trapped on metals), in MHz", "methods_and_checks": ["Plane-wave PAW DFT in VASP 6.6.1, with the potentials In_d, Ga_d_GW, Zn, O and H, at 450 eV, in a periodic amorphous cell of about 72 metal atoms, made self-consistent at the one k-point (¼, ¼, ¼). Each run begins with a rough one in PBEsol, which in a charged cell gives a BRMIX warning, as it starts from neutral atoms. Every run is a single point at a structure that r²SCAN relaxed in our DFT code, in a cell that a learned potential had quenched. A defect's structure is a minimum from a search about one site. It needn't be the lowest there, nor its charge the stable one. The cell has one defect for about 100 O, and a uniform background cancels any charge. Its O are matched to the perfect film's by the least movement, which also names any vacant site, and a distance from the defect is from the nearest of that site and its H. r²SCAN and LAK are meta-GGAs, and HSE06 is a screened hybrid. A quadrupole coupling, as NMR sees it, is C_Q = eQV_zz/h, where V_zz is the largest principal value in size of the electric field gradient at the nucleus, with the atoms at rest and no spin. η is that tensor's asymmetry, from 0 to 1, and near 1 the sign of C_Q means little. Q is 2.85783 for ²H, −25.58 for ¹⁷O, 772 for ¹¹⁵In, 107 for ⁷¹Ga and 122 for ⁶⁷Zn, in mb (Pyykkö, Mol. Phys. 116, 1328, 2018), the last good to 8%. The cores are frozen, so their polarisation is left out. The atoms described are any H, any hydroxyl's O, the nearest metal to any H on metal and, where electrons are trapped, the nearby metal or pair of metals whose spheres gain most s electrons in r²SCAN. Beside an H, those must also match the metals that hold the electrons in our DFT code. If that leaves no O or no metal, the most changed one is added, which is that within 4 Å whose 1s level the defect moves most, up or down. In, Ga and Zn count as bonded to O within 2.65, 2.35 and 2.5 Å, and to H within 2.45, 2.2 and 2.25, and H to O within 1.3. Against PySCF's r²SCAN with all electrons in 11 small molecules, the gradients at In, Ga and Zn were on average 10 to 12% too small with the usual potentials, and 2 to 4% with semicore ones, which free the next s and p shells. With either they were about 4% too small at O, and 3% too large at H. In four cells of amorphous InGaZnO₄, semicore potentials raised In's by 10%, Ga's by 9% and Zn's by 4%. No value here is corrected for that. In five defects' cells with the usual potentials, a cutoff of 600 eV or four k-points moved an element's in r²SCAN by under 1% on average. No larger cell was tried, and no second code has repeated a film. Against seven measured couplings of Zn, Ga and O in crystalline oxides and hydroxides, r²SCAN's median miss was 20%, which misses our bar of 15%, LAK's 20% and HSE06's 18%. r²SCAN's were 20 to 26% too small at three Ga, 43% at the one Zn, and up to 17% too large at three O. With semicore potentials, which we tried afterwards, its median miss was 18%. We found none at In or H, or in a film."], "members": [{"member": "cell 3, site 106, from a later search, Zn 68 (4 O and 1 H)", "note": "Its form lies over another that a wider search found at its site. Its form is of a sort that in HSE06 is almost never as stable as charge +1, except in Ga-rich films with no In.", "r²SCAN": 10.7, "LAK": 11.0, "HSE06": 10.7}, {"member": "cell 3, site 118, Zn 62 (4 O and 1 H)", "note": "Its form leaves a lasting rearrangement of the film. Its form is of a sort that in HSE06 is almost never as stable as charge +1, except in Ga-rich films with no In.", "r²SCAN": 17.3, "LAK": 17.7, "HSE06": 17.7}, {"member": "cell 3, site 150, Zn 71 (3 O and 1 H)", "note": "Its form is shallow in r²SCAN, and may ionise in a larger cell. Its form is of a sort that in HSE06 is almost never as stable as charge +1, except in Ga-rich films with no In.", "r²SCAN": 18.2, "LAK": 18.2, "HSE06": 18.7}, {"member": "cell 4, site 90, Zn 67 (3 O and 1 H)", "note": "Its form lies over another that a wider search found at its site. Its form is of a sort that in HSE06 is almost never as stable as charge +1, except in Ga-rich films with no In.", "r²SCAN": 18.7, "LAK": 19.0}, {"member": "cell 5, site 157, Zn 68 (3 O and 1 H)", "note": "Its form is shallow in r²SCAN, and may ionise in a larger cell. Its form lies over another that a wider search found at its site. Its form is of a sort that in HSE06 is almost never as stable as charge +1, except in Ga-rich films with no In.", "r²SCAN": 8.0, "LAK": 8.1, "HSE06": 7.8}, {"member": "cell 5, site 163, from a later search, Zn 61 (4 O and 1 H)", "note": "Its form lies over another that a wider search found at its site. Its form is of a sort that in HSE06 is almost never as stable as charge +1, except in Ga-rich films with no In.", "r²SCAN": 15.2, "LAK": 15.7, "HSE06": 16.1}, {"member": "cell 7, site 159, from a later search, Zn 56 (4 O and 1 H)", "note": "Its form is shallow in r²SCAN, and may ionise in a larger cell. Its form is of a sort that in HSE06 is almost never as stable as charge +1, except in Ga-rich films with no In.", "r²SCAN": 25.5, "LAK": 26.1, "HSE06": 26.5}, {"member": "cell 8, site 113, Zn 57 (3 O and 1 H)", "note": "Its form is of a sort that in HSE06 is almost never as stable as charge +1, except in Ga-rich films with no In.", "r²SCAN": 27.3, "LAK": 27.6, "HSE06": 28.6}, {"member": "cell 8, site 91, Zn 55 (3 O and 1 H)", "note": "Its form is of a sort that in HSE06 is almost never as stable as charge +1, except in Ga-rich films with no In.", "r²SCAN": 20.8, "LAK": 21.2, "HSE06": 22.0}]}, {"quantity": "the size of ⁶⁷Zn's C_Q at the nearest metal to an H on metal at charge +1, in MHz", "methods_and_checks": ["Plane-wave PAW DFT in VASP 6.6.1, with the potentials In_d, Ga_d_GW, Zn, O and H, at 450 eV, in a periodic amorphous cell of about 72 metal atoms, made self-consistent at the one k-point (¼, ¼, ¼). Each run begins with a rough one in PBEsol, which in a charged cell gives a BRMIX warning, as it starts from neutral atoms. Every run is a single point at a structure that r²SCAN relaxed in our DFT code, in a cell that a learned potential had quenched. A defect's structure is a minimum from a search about one site. It needn't be the lowest there, nor its charge the stable one. The cell has one defect for about 100 O, and a uniform background cancels any charge. Its O are matched to the perfect film's by the least movement, which also names any vacant site, and a distance from the defect is from the nearest of that site and its H. r²SCAN and LAK are meta-GGAs, and HSE06 is a screened hybrid. A quadrupole coupling, as NMR sees it, is C_Q = eQV_zz/h, where V_zz is the largest principal value in size of the electric field gradient at the nucleus, with the atoms at rest and no spin. η is that tensor's asymmetry, from 0 to 1, and near 1 the sign of C_Q means little. Q is 2.85783 for ²H, −25.58 for ¹⁷O, 772 for ¹¹⁵In, 107 for ⁷¹Ga and 122 for ⁶⁷Zn, in mb (Pyykkö, Mol. Phys. 116, 1328, 2018), the last good to 8%. The cores are frozen, so their polarisation is left out. The atoms described are any H, any hydroxyl's O, the nearest metal to any H on metal and, where electrons are trapped, the nearby metal or pair of metals whose spheres gain most s electrons in r²SCAN. Beside an H, those must also match the metals that hold the electrons in our DFT code. If that leaves no O or no metal, the most changed one is added, which is that within 4 Å whose 1s level the defect moves most, up or down. In, Ga and Zn count as bonded to O within 2.65, 2.35 and 2.5 Å, and to H within 2.45, 2.2 and 2.25, and H to O within 1.3. Against PySCF's r²SCAN with all electrons in 11 small molecules, the gradients at In, Ga and Zn were on average 10 to 12% too small with the usual potentials, and 2 to 4% with semicore ones, which free the next s and p shells. With either they were about 4% too small at O, and 3% too large at H. In four cells of amorphous InGaZnO₄, semicore potentials raised In's by 10%, Ga's by 9% and Zn's by 4%. No value here is corrected for that. In five defects' cells with the usual potentials, a cutoff of 600 eV or four k-points moved an element's in r²SCAN by under 1% on average. No larger cell was tried, and no second code has repeated a film. Against seven measured couplings of Zn, Ga and O in crystalline oxides and hydroxides, r²SCAN's median miss was 20%, which misses our bar of 15%, LAK's 20% and HSE06's 18%. r²SCAN's were 20 to 26% too small at three Ga, 43% at the one Zn, and up to 17% too large at three O. With semicore potentials, which we tried afterwards, its median miss was 18%. We found none at In or H, or in a film."], "members": [{"member": "cell 3, site 150, Zn 71 (3 O and 1 H)", "note": "Its form leaves a lasting rearrangement of the film. Its form lies over another that a wider search found at its site.", "r²SCAN": 17.9, "LAK": 17.7, "HSE06": 17.8}, {"member": "cell 4, site 90, Zn 67 (3 O and 1 H)", "note": "Its form lies over another that a wider search found at its site."}, {"member": "cell 5, site 157, Zn 68 (3 O and 1 H)", "r²SCAN": 13.5, "LAK": 13.6, "HSE06": 13.3}, {"member": "cell 8, site 91, Zn 56 (3 O and 1 H)", "note": "Its form leaves a lasting rearrangement of the film.", "r²SCAN": 34.2, "LAK": 35.1, "HSE06": 34.7}]}]}